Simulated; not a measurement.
{"formula": "Be2SeS", "space_group": "I-42d", "property": "point defect", "of": {"defect": "Al on Be's site"}, "method": {"name": "r²SCAN supercell at one k-point, searched from several starting structures in PBEsol, corrected for its size, and set against HSE06's band edges", "program": "VASP 6.6.1, with our DFT code for the band edges and the permittivity, and pydefect 0.10.1 for the correction"}, "notes": ["Charges from +1 to −1 were calculated, in a supercell of 64 atoms whose images lie 10.0 Å apart. There, at one mean-value k-point, away from Γ, VASP relaxed eleven defect structures with PBEsol, and then, with r²SCAN, the best at each charge that the defect held. A relaxation stops, often at its first step in the second functional, once it is predicted to gain under 4 meV more in the first or 8 meV in the second, and that gain is counted. One that runs out of steps may have up to 50 meV left. The size correction (after Kumagai and Oba) uses a static permittivity of 7.3.", "The remaining notes are on the crystal's structure and ground state.", "The gap in r²SCAN is typically 20 to 30% too narrow, by our tests."], "caution": "Some of these results are doubtful; see the notes after them.", "structure": {"cell": {"a": 5.015, "c": 10.022}, "sites": [["Be", "8d", 0.268, 0.25, 0.125], ["Se", "4a", 0, 0, 0], ["S", "4b", 0, 0, 0.5]], "relaxed_in": "r²SCAN", "starting_structure": "a calculated one from the Alexandria database"}, "values": {"host_band_gap_eV": 3.7, "stable_charges": null, "transition_levels": [{"charges": "+1/0", "above_valence_band_eV": null, "below_conduction_band_eV": null}, {"charges": "0/-1", "above_valence_band_eV": null, "below_conduction_band_eV": null}], "formation_energy_with_fermi_level_at_valence_band_top_eV": {"+1": -1.61, "0": null, "-1": 5.63}, "formation_energy_with_fermi_level_in_mid_gap_eV": 0.24, "growth_for_these_energies": {"favours_the_defect": "most", "chemical_potentials_from_elements_at_0_K_eV": {"Al": 0.0, "Be": -0.18}, "in_equilibrium_with": ["the phases into which the crystal would decompose, in its place", "elemental Al", "solid BeSe from the Materials Project", "solid BeAl₂Se₄ (structure by analogy)"]}, "unpaired_electrons": {"+1": 0, "0": 1, "-1": 0}}, "ground_state": {"method": "r²SCAN", "program": "our DFT code", "energy_above_hull_meV_per_atom": 10, "magnetic_order": "none"}, "notes_on_the_results": {"notes": ["Aligned by the mean electrostatic potential, HSE06's valence-band top lies 0.38 eV below r²SCAN's, and its conduction-band bottom 0.04 eV above r²SCAN's, whose gap is 3.27 eV with the supercell's settings. Unless it is said below, a deep level stays put while those edges move, so its depth changes by that edge's shift.", "At a charge of +1, it has 2 S at 2.25 Å and 2 Se at 2.35 Å, where Be had 2 S at 2.12 Å and 2 Se at 2.22 Å. At a charge of −1, it has 2 S at 2.24 to 2.57 Å, 2 Se at 2.34 Å and 2 Be at 2.45 Å, where Be had 2 S at 2.12 Å and 2 Se at 2.22 Å, and lies 0.5 Å off the site, and 2 Be atoms have moved 0.7 to 0.8 Å towards the defect's site. At a charge of 0 the defect has the localised electron. 26% of its orbital is on one Al, with 12% on one Se and 21% in all on two S nearby. The Al's 2 bonds to S, of 2.25 Å, lengthen by 0.06 Å, and its 2 bonds to Se, of 2.35 Å, lengthen by between 0.03 and 0.21 Å. The Al moves 0.41 Å relative to those neighbours.", "These energies put the crystal 10 meV per atom above its competing phases of other formulas, which is within the functional's error, so it is taken as level with them, which narrows the chemical potentials' range or fixes them.", "These further numbers aren't settled. The distortion that traps the electron costs 1.04 eV, so that its light would peak at 2.56 eV.", "At a charge of 0 the electron is loosely trapped. In our tests such ones came out up to 1.1 eV deeper than in HSE06, so that charge's energy and levels aren't settled.", "These numbers aren't settled, and are only for information. The charges that came out stable are +1, 0 and −1. With the Fermi level at the valence-band top, the formation energy came out at 1.99 eV at a charge of 0. A localised carrier's energy is from an orbital of the distorted cell without it, and moves with its band edge from r²SCAN to HSE06. Counted from the valence-band top, the runs put the level (+1/0) at 3.60 eV and the level (0/−1) at 3.63 eV.", "With the Fermi level less than 1.61 eV above the valence-band top its energy is below zero, so it would form until it had pushed the Fermi level back.", "Only the nearest neighbours are listed, so longer bonds may be left out. HSE06 often makes so wide a gap too narrow, by a few tenths of an eV or, in the widest, by over 2 eV, so levels may lie further from one edge or both than is given, and one just inside the true gap may be missed. The edges' error also passes into the formation energies of charged states, and of those with a shallow or localised carrier."], "on_the_method": {"known_error": "Twenty donors' levels were 0.15 eV from measured ones on average, but the seven deeper than 0.1 eV were 0.4 off and the worst 1.4; formation energies were 0.5 eV off for Schottky and Frenkel pairs, nearly all in halides, and a like calculation of neutral oxygen vacancies was 0.8 eV off."}}, "run_times": {"this_property": ["Our DFT code, r²SCAN single point (8 atoms, 75 k-points): 5 s on 4 vCPUs (Intel Xeon).", "Our DFT code, HSE06 single point with band energies (8 atoms, 75 k-points, bands at 1 k-point): 10 s on 16 vCPUs (AMD EPYC).", "Our DFT code, r²SCAN single point with band energies (8 atoms, 147 k-points, bands at 4 k-points): 6 s on 4 vCPUs (Intel Xeon).", "Our DFT code, r²SCAN DFPT Γ-point phonons, permittivity and Born charges with their ground state (8 atoms, 75 k-points, further k-points of its own for the field's response): 25 s on 4 vCPUs (AMD EPYC).", "pydefect, finite-size charge corrections, 13 runs: 1 to 4 s each on 4 vCPUs, summing to 30 s.", "Its runs, timed or not, include those on the perfect crystal, and any on an element, but not those behind its hull of competing phases."]}}